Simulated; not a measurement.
{"formula": "PdAsO4·H2O", "space_group": "C2/c", "property": "effective masses", "method": {"name": "r²SCAN without spin–orbit coupling or phonons, as the bare bands' conductivity masses, averaged over each edge's carriers at 300 K", "program": "The DFT code and BoltzTraP2 26.3.1"}, "notes": ["A carrier's mass is the harmonic mean over directions.", "The distance to the next band is the least at one k-point, among the states within 0.1 eV of the edge.", "The moments are held in their order, which a real crystal may have lost at 300 K. Another order, even of nearly the same energy, can halve or double a heavy mass.", "The remaining notes are on the crystal's structure and ground state.", "r²SCAN can choose the wrong magnetic order, or give one to a crystal that really has none."], "caution": "Some of these results are doubtful; see the notes after them.", "values": {"electron_mass_mₑ": 4.7, "electron_masses_by_direction_mₑ": {"at 3° from [101]": 1.8, "along b": 20, "at 7° from [10−1]": 33}, "electron_density_of_states_mass_mₑ": 8.3, "effective_density_of_conduction_states_at_300_K_per_cm3": 6e+20, "distance_to_the_next_conduction_band_of_its_spin_eV": 0.0, "hole_mass_mₑ": 4.2, "hole_masses_by_direction_mₑ": {"at 8° from [101]": 2.3, "along b": 4.8, "at 12° from [10−1]": 16}, "hole_density_of_states_mass_mₑ": 7.5, "effective_density_of_valence_states_at_300_K_per_cm3": 5.2e+20, "distance_to_the_next_valence_band_of_its_spin_eV": 0.0}, "structure": {"cell": {"a": 7.042, "b": 7.891, "c": 7.551, "beta": 112.17}, "sites": [["Pd", "4c", 0.25, 0.25, 0], ["H", "8f", 0.0841, 0.0385, 0.7009], ["As", "4e", 0, 0.4264, 0.25], ["O", "4e", 0, 0.8869, 0.25], ["O", "8f", -0.0083, 0.3069, 0.4326], ["O", "8f", 0.2191, 0.4564, 0.8352]], "relaxed_in": "r²SCAN", "starting_structure": "a calculated one from the Open Quantum Materials Database"}, "ground_state": {"method": "r²SCAN", "program": "dft", "energy_above_hull_meV_per_atom": 10, "magnetic_order": "antiferromagnetic"}, "notes_on_the_results": {"notes": ["The gap of these bands, 1.30 eV, is well under HSE06's, 2.84, so their edges may be other states than the real ones, or have other shapes.", "The magnetic cell is twice as large as the crystal's primitive cell. That folds the bands, so the next band can be the same one, brought from another wavevector.", "The remaining notes are on the crystal's structure and ground state.", "Without a U, the gap in r²SCAN of a compound with moments on an open d shell can be several times too narrow."], "on_the_method": {"known_error": "We have no test on magnets or on bands as narrow as its electrons' and holes', whose masses depend strongly on the functional, and whose real carriers often hop as small polarons."}}, "run_times": {"this_property": ["r²SCAN single point with band energies, 6 runs (36 atoms, 120 k-points, spin-polarised): from 12 s (bands at 1 k-point) to 2.5 min (bands at 320 k-points) on 16 vCPUs, summing to 7.4 min.", "BoltzTraP2, band interpolation and Boltzmann transport (36 atoms, 16 bands, 428 irreducible k-points): 12 s on 4 vCPUs (Intel Xeon).", "Together these used 2.0 vCPU-hours."]}}